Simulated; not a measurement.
{"formula": "Mg8Pd2Bi", "space_group": "C2/m", "property": "relaxed structure and formation energy", "method": {"name": "r²SCAN", "program": "dft", "known_error": "On alloys and other crystals with few anions or none in our tests, it missed measured formation enthalpies by 0.05 eV per atom and volumes by 1.5% on average. Its competing phases and elements may have used any of our builds. Put on one zero, their energies agreed within 0.13 meV per atom in nine of ten, but about one magnetic run in fifty ended in another state."}, "notes": ["The values with spin–orbit coupling rest on a further run, with no atom moved. All the others leave it out.", "The hull is built from a list of measured and predicted phases of these elements, in the same method. Most of those were relaxed by a learned potential and then loosely by DFT, which in a few left the potential's cell as it was.", "In our tests the cohesive energies of 22 transition metals missed by 0.4 eV per atom on average, and a compound carries its elements' errors in proportion.", "Without spin–orbit coupling, which lowers free atoms of Tl, Pb, Bi and Po, the cohesive energy is too high.", "The states at the Fermi level are averaged over about 0.1 eV.", "A label such as Mg1 counts that element's sites, in the structure's order.", "The formation energy is relative to hcp Mg, fcc Pd (ferromagnetic in r²SCAN, unlike the real metal; the moments lower that metal by about 10 meV per Pd atom) and rhombohedral Bi.", "Our list of phases has no other structure of this formula, so none was compared."], "values": {"formation_energy_eV_per_atom": -0.34, "energy_above_hull_meV_per_atom": 42, "cohesive_energy_eV_per_atom": 2.54, "band_gap_eV": 0.0, "states_at_fermi_level_per_eV_per_atom": 0.37, "unenhanced_sommerfeld_coefficient_mJ_per_K2_per_mol_of_atoms": 0.88, "density_g_per_cm3": 4.43, "volume_Å3_per_atom": 20.98, "magnetic_order": "none", "formation_energy_with_spin_orbit_eV_per_atom": -0.333, "band_gap_with_spin_orbit_eV": 0.0, "states_at_fermi_level_with_spin_orbit_per_eV_per_atom": 0.37, "dimensions_of_bonding": 3, "is_polar": false, "nearest_neighbours_Å": {"Mg–Pd": 2.64, "Mg–Bi": 3.03}, "neighbours": {"Mg1": "2 Pd at 2.68 Å (110° apart), 9 Mg at 3.00 to 3.46 Å and 1 Bi at 3.13 Å", "Mg2": "3 Pd (1 at 2.71 and 2 at 2.88 Å), 8 Mg at 3.01 to 3.27 Å and 1 Bi at 3.10 Å [distorted cuboctahedron]", "Mg3": "3 Pd (1 at 2.71 and 2 at 2.88 Å) and 8 Mg at 3.00 to 3.39 Å", "Mg4": "1 Pd at 2.64 Å, 2 Bi at 3.03 Å and 7 Mg at 3.07 to 3.31 Å", "Pd": "9 Mg at 2.64 to 2.88 Å", "Bi": "8 Mg (4 at 3.03, 2 at 3.10 and 2 at 3.13 Å) [distorted cube]"}, "lowest_mixture_of_other_formulas": [{"formula": "Mg26Pd7", "space_group": "Fm-3", "share_of_atoms": 0.529, "formation_energy_eV_per_atom": -0.366, "structure_is_by_analogy": true}, {"formula": "Mg5Pd2", "space_group": "P6_3/mmc", "share_of_atoms": 0.243, "formation_energy_eV_per_atom": -0.468, "structure_is_from": "the Materials Project"}, {"formula": "Mg3Bi2", "space_group": "Ia-3", "share_of_atoms": 0.227, "formation_energy_eV_per_atom": -0.324, "structure_is_from": "the Materials Project"}], "energy_above_that_mixture_meV_per_atom": 42}, "structure": {"cell": {"a": 16.217, "b": 4.384, "c": 6.993, "beta": 111.84}, "sites": [["Mg", "4i", 0.1027, 0, 0.478], ["Mg", "4i", 0.1815, 0, 0.9461], ["Mg", "4i", 0.3011, 0, 0.693], ["Mg", "4i", 0.4676, 0, 0.2624], ["Pd", "4i", 0.3157, 0, 0.3194], ["Bi", "2a", 0, 0, 0]], "relaxed_in": "r²SCAN", "before_relaxation": {"source": "a calculated one from the Alexandria database", "space_group": "Cm", "cell": {"a": 15.843, "b": 4.636, "c": 7.117, "beta": 116.37}, "sites": [["Mg", "2a", 0, 0, 0], ["Mg", "2a", 0.0499, 0, 0.6315], ["Mg", "2a", 0.2102, 0, 0.1025], ["Mg", "2a", 0.337, 0, 0.804], ["Mg", "2a", 0.4542, 0, 0.3556], ["Mg", "2a", 0.6187, 0, 0.2085], ["Mg", "2a", 0.6696, 0, 0.6722], ["Mg", "2a", 0.833, 0, 0.5258], ["Pd", "2a", 0.1757, 0, 0.4436], ["Pd", "2a", 0.5001, 0, 0.7692], ["Bi", "2a", 0.835, 0, 0.1054]]}}, "notes_on_the_results": {"notes": ["DFT reaches this structure both by itself and after a learned potential has taken the relaxation's first steps. No distortion of lower symmetry was looked for, except any that an order of spins or orbitals brings, so the crystal may be unstable against one.", "The crystal's relaxation began in space group Cm with 11 atoms in the primitive cell, and ended within 0.03 Å of the higher symmetry of space group C2/m.", "No moments survive from a start with parallel spins."]}, "run_times": {"relaxation_and_ground_state": ["The learned potential PET-MAD, first guess at the structure, which DFT may not use (11 atoms): 18 s on 4 vCPUs (AMD EPYC).", "r²SCAN single point, 3 runs (11 atoms): from 24 s (50 k-points, spin-polarised) to 68 s (48 k-points, spin-polarised) on 4 vCPUs, summing to 2.1 min.", "r²SCAN single point (11 atoms, 160 k-points, spin-polarised, light settings): 12 s on 16 vCPUs (AMD EPYC).", "r²SCAN relaxation, 5 runs (11 atoms): from 15 s (64 k-points, 10 steps) to 41 s (432 k-points, 7 steps) on 16 vCPUs, summing to 2.0 min.", "r²SCAN single point with band energies (11 atoms, 192 k-points, bands at 282 k-points): 23 s on 16 vCPUs (AMD EPYC).", "r²SCAN single point with density of states (11 atoms, 135 k-points, 1,080-point k-mesh for the density of states): 15 s on 16 vCPUs (AMD EPYC).", "r²SCAN+SOC single point with density of states (11 atoms, 135 k-points, 1,080-point k-mesh for the density of states): 70 s on 16 vCPUs (AMD EPYC).", "Together these used 74 vCPU-minutes."]}}